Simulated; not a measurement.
{"formula": "V5Rh6Ga", "space_group": "Immm", "property": "magnetic moments under pressure", "method": {"name": "r²SCAN, from cells of slightly less and more volume with the shape and atoms relaxed, at 0 K", "program": "dft", "known_error": "In our tests of r²SCAN on three strongly magnetic metals, the net moment's fall with pressure was within 12% of the measured one in two of them, but three times too small in YFe₂, and in 29 crystals whose d ln m/d ln V was 1 or more, another meta-GGA found no magnetic order in half, and typically differed by a factor of two in the rest."}, "notes": ["The remaining notes are on the crystal's structure and ground state.", "r²SCAN can give a metal moments that are too large, or that the real one lacks, and can choose the wrong order."], "caution": "The crystal's structure or ground state is in some doubt; see the notes after the results.", "structure": {"cell": {"a": 3.993, "b": 6.957, "c": 11.701}, "sites": [["V", "2a", 0, 0, 0], ["V", "4i", 0, 0, 0.3124], ["V", "4j", 0.5, 0, 0.146], ["Rh", "4h", 0, 0.2247, 0.5], ["Rh", "8l", 0, 0.2669, 0.1692], ["Ga", "2d", 0.5, 0, 0.5]], "relaxed_in": "r²SCAN", "starting_structure": "a calculated one from the Alexandria database"}, "values": {"log_moment_slope_with_log_volume": 3.98, "hydrostatic_bulk_modulus_GPa": 226}, "ground_state": {"method": "r²SCAN", "program": "dft", "energy_above_hull_meV_per_atom": 0, "magnetic_order": "antiferromagnetic", "kind_of_order_is_decided_in_this_method": false}, "notes_on_the_results": {"notes": ["With 2% less and more volume (steps of 0.02 in ln V), and the shape and atoms relaxed, in the same magnetic order, the pressure changes by +4.75 and −4.28 GPa, which is a bulk modulus of 226 GPa. Each 1% of volume changes a by 0.40%, b by 0.27% and c by 0.33%.", "The integral of the spin density's size, which is 0.40 μB per atom, changes by −7.84% when squeezed and by +8.08% when stretched, so d ln m/d ln V is 3.98.", "The remaining notes are on the crystal's structure and ground state.", "The magnetic order is undecided, since the lowest states are too close to rank with confidence."]}, "run_times": {"this_property": ["r²SCAN relaxation in a fixed cell, 9 runs (24 atoms, 320 k-points, spin-polarised): from 82 s (2 steps) to 4.6 min (4 steps) on 16 vCPUs, summing to 22 min."]}}